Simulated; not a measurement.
{"formula": "Ag3AuIn3O8", "space_group": "P-1", "property": "relaxed structure and formation energy", "method": {"name": "r²SCAN", "program": "dft", "known_error": "On oxides and halides in our tests, it missed measured formation enthalpies by 0.07 eV per atom and volumes by 1% on average. Its competing phases and elements may have used any of our builds. Put on one zero, their energies agreed within 0.13 meV per atom in nine of ten, but about one magnetic run in fifty ended in another state."}, "notes": ["A learned potential took the relaxation's first steps, and DFT finished it. No distortion of lower symmetry was looked for, except any that an order of spins or orbitals brings, so the crystal may be unstable against one.", "The values with spin–orbit coupling rest on a further run, with no atom moved and the spins started along c. All the others leave it out.", "The hull is built from a list of measured and predicted phases of these elements, in the same method. Most of those were relaxed by a learned potential and then loosely by DFT, which in a few left the potential's cell as it was.", "In our tests the cohesive energies of 22 transition metals missed by 0.4 eV per atom on average, and a compound carries its elements' errors in proportion.", "A label such as Ag1 counts that element's sites, in the structure's order.", "The formation energy is relative to fcc Ag, fcc Au, tetragonal In and O₂ molecules.", "Our list of phases has no other structure of this formula, so none was compared.", "Its gap is called direct or indirect in the zone of the magnetic cell, which is twice as large as the crystal's primitive cell and folds its bands.", "The gap of an oxide of Zn, Cd, In or tetravalent Sn in r²SCAN is often half the real one.", "r²SCAN can choose the wrong magnetic order, or give one to a crystal that really has none."], "structure": {"cell": {"a": 6.477, "b": 6.549, "c": 7.147, "alpha": 64.81, "beta": 67.85, "gamma": 60.78}, "sites": [["Ag", "1a", 0, 0, 0], ["Ag", "1c", 0, 0.5, 0], ["Ag", "1d", 0.5, 0, 0], ["Au", "1g", 0, 0.5, 0.5], ["In", "1b", 0, 0, 0.5], ["In", "1f", 0.5, 0, 0.5], ["In", "1h", 0.5, 0.5, 0.5], ["O", "2i", 0.1099, 0.6033, 0.6677], ["O", "2i", 0.1308, 0.0818, 0.681], ["O", "2i", 0.3518, 0.3939, 0.3475], ["O", "2i", 0.3733, 0.89, 0.3285]], "relaxed_in": "r²SCAN", "before_relaxation": {"source": "a calculated one from the Alexandria database", "space_group": "C2/m", "cell": {"a": 11.473, "b": 6.656, "c": 7.588, "beta": 122.27}, "sites": [["Ag", "2a", 0, 0, 0], ["Ag", "4e", 0.25, 0.25, 0], ["Au", "2d", 0, 0.5, 0.5], ["In", "2c", 0, 0, 0.5], ["In", "4f", 0.25, 0.25, 0.5], ["O", "4i", 0.1055, 0, 0.3295], ["O", "4i", 0.3963, 0, 0.6514], ["O", "8j", 0.1425, 0.2477, 0.6737]]}}, "values": {"formation_energy_eV_per_atom": -0.919, "energy_above_hull_meV_per_atom": 113, "cohesive_energy_eV_per_atom": 3.72, "band_gap_eV": 0.41, "gap_is_direct": false, "least_direct_gap_eV": 0.6, "density_g_per_cm3": 7.05, "volume_Å3_per_atom": 15.59, "magnetic_order": "antiferromagnetic", "kind_of_order_is_decided_in_this_method": true, "net_moment_μB_per_formula_unit": 0.0, "formation_energy_with_spin_orbit_eV_per_atom": -0.927, "band_gap_with_spin_orbit_eV": 0.43, "dimensions_of_bonding": 3, "is_polar": false, "nearest_neighbours_Å": {"Au–O": 2.02, "Ag–O": 2.04, "In–O": 2.13}, "neighbours": {"Ag1, Ag2 and Ag3": "2 O at 2.04 to 2.10 Å (180° apart)", "Au": "6 O (2 at 2.02, 2 at 2.05 and 2 at 2.33 Å)", "In1 and In2": "6 O at 2.13 to 2.21 Å [InO₆ octahedron, angles 82 to 98°]", "In3": "6 O (2 at 2.16, 2 at 2.18 and 2 at 2.24 Å) [InO₆ octahedron, angles 77 to 103°]", "O1": "1 Au at 2.05 Å, 1 Ag at 2.10 Å and 2 In at 2.21 and 2.24 Å", "O2": "1 Ag at 2.04 Å, 2 In at 2.13 and 2.16 Å and 1 Au at 2.33 Å", "O3": "1 Au at 2.02 Å and 2 In at 2.16 and 2.18 Å", "O4": "1 Ag at 2.10 Å and 3 In (1 at 2.16, 1 at 2.18 and 1 at 2.19 Å)"}, "shortest_distances_of_other_pairs_Å": {"Ag–Ag": 3.24, "Au–In": 3.24, "In–In": 3.24, "Ag–Au": 3.57, "Ag–In": 3.57}, "lowest_mixture_of_other_formulas": [{"formula": "AgInO2", "space_group": "P6_3/mmc", "share_of_atoms": 0.533, "formation_energy_eV_per_atom": -1.243, "structure_is_from": "the Materials Project"}, {"formula": "AgAuO2", "space_group": "P2_1/c", "share_of_atoms": 0.267, "formation_energy_eV_per_atom": -0.224, "structure_is_from": "the Materials Project"}, {"formula": "In2O3", "space_group": "Ia-3", "share_of_atoms": 0.167, "formation_energy_eV_per_atom": -1.851, "structure_is_from": "the Materials Project"}, {"formula": "O2", "space_group": "C2/m", "share_of_atoms": 0.033, "formation_energy_eV_per_atom": -0.028, "structure_is_from": "the Materials Project"}], "energy_above_that_mixture_meV_per_atom": 113}, "notes_on_the_results": {"notes": ["The crystal's relaxation began in space group C2/m with 15 atoms in the primitive cell, and didn't keep that symmetry.", "Through its 6 O, Au shares edges with 6 In. Through its 6 O, each In shares edges with 2 Au and 4 In. That count leaves out Ag."]}, "run_times": {"relaxation_and_ground_state": ["The learned potential PET-MAD, first guess at the structure, which DFT may not use (15 atoms): 14 s on 4 vCPUs (AMD EPYC).", "r²SCAN single point, 2 runs (15 atoms): 16 s (5×5×5 k-mesh, light settings) and 18 s (45 k-points, spin-polarised) on 4 vCPUs (AMD EPYC).", "r²SCAN single point, 17 runs (spin-polarised): from 9 s (15 atoms, 5×5×5 k-mesh, light settings) to 1.7 min (30 atoms, 200 k-points) on 16 vCPUs (AMD EPYC), summing to 7.4 min.", "r²SCAN relaxation, 2 runs (spin-polarised): 24 s (15 atoms, 160 k-points, 6 steps) and 4.3 min (30 atoms, 200 k-points, 13 steps) on 16 vCPUs (AMD EPYC).", "r²SCAN single point with band energies, 3 runs (30 atoms, spin-polarised): from 26 s (24 k-points, bands at 13 k-points) to 3.2 min (200 k-points, bands at 189 k-points) on 16 vCPUs (AMD EPYC), summing to 5.6 min.", "r²SCAN+SOC single point with band energies (30 atoms, 24 k-points, bands at 13 k-points): 68 s on 16 vCPUs (AMD EPYC).", "Together these used 5.1 vCPU-hours."]}}